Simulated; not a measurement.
{"formula": "MoGeSi", "space_group": "P4/nmm", "property": "plasma frequency and Fermi velocity", "method": {"name": "r²SCAN", "program": "The DFT code and BoltzTraP2 26.3.1", "known_error": "In our tests on 28 metals, its plasma frequencies missed the measured ones by 13% in the median and were mostly too high, most of all in the magnets Fe and FeSn, at 1.7 and 2.6 times the measured."}, "notes": ["BoltzTraP2 interpolated the bands from 540 irreducible k-points. The sums over the Fermi surface are at 300 K, without spin–orbit coupling. The plasma frequency is Drude's, unscreened. All electrons are taken to have one mean free path λ, which isn't calculated. Correlations that make electrons heavier are left out."], "structure": {"origin_choice": 2, "cell": {"a": 3.421, "c": 7.686}, "sites": [["Mo", "2c", 0.25, 0.25, 0.2456], ["Ge", "2c", 0.25, 0.25, 0.6038], ["Si", "2a", 0.75, 0.25, 0]], "relaxed_in": "r²SCAN", "starting_structure": "a calculated one from the Alexandria database"}, "values": {"plasma_frequency_eV": 2.47, "rms_fermi_velocity_1e5_m_per_s": 5.55, "resistivity_times_mean_free_path_1e-16_ohm_m2": 46.4, "lowest_plasma_frequency_eV": 2.31, "highest_plasma_frequency_eV": 2.76, "resistivity_times_mean_free_path_along_best_axis_1e-16_ohm_m2": 44.5, "resistivity_times_mean_free_path_along_worst_axis_1e-16_ohm_m2": 47.4}, "ground_state": {"method": "r²SCAN", "program": "dft", "energy_above_hull_meV_per_atom": 0, "magnetic_order": "none"}, "notes_on_the_results": {"notes": ["The plasma frequency is 2.31 eV in the ab plane and 2.76 along c, with a root mean square of 2.47. On their own k-mesh, these sums have 0.11 states per eV and atom at the Fermi level.", "The resistivity times λ is 47.4 × 10⁻¹⁶ Ω m² in the ab plane and 44.5 along c, with a harmonic mean of 46.4."]}, "run_times": {"this_property": ["r²SCAN single point with band energies, 4 runs (6 atoms, 486 k-points): from 10 s (bands at 90 k-points) to 23 s (bands at 320 k-points) on 4 vCPUs (AMD EPYC), summing to 63 s.", "r²SCAN single point with band energies (6 atoms, 486 k-points, bands at 540 k-points): 10 s on 16 vCPUs (AMD EPYC).", "BoltzTraP2, band interpolation and Boltzmann transport, 3 runs (6 atoms, 4 bands): from 4 s (90 irreducible k-points) to 6 s (540 irreducible k-points) on 4 vCPUs (Intel Xeon), summing to 15 s.", "Together these used 7.9 vCPU-minutes."]}}